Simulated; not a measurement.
{"formula": "HfTiAs2Te2", "space_group": "Imm2", "property": "plasma frequency and Fermi velocity", "method": {"name": "r²SCAN", "program": "The DFT code and BoltzTraP2 26.3.1", "known_error": "In our tests on 28 metals, its plasma frequencies missed the measured ones by 13% in the median and were mostly too high, most of all in the magnets Fe and FeSn, at 1.7 and 2.6 times the measured."}, "notes": ["BoltzTraP2 interpolated the bands from 1805 irreducible k-points. The sums over the Fermi surface are at 300 K, without spin–orbit coupling. The plasma frequency is Drude's, unscreened. All electrons are taken to have one mean free path λ, which isn't calculated. Correlations that make electrons heavier are left out."], "structure": {"cell": {"a": 3.658, "b": 5.338, "c": 13.165}, "sites": [["Hf", "2a", 0, 0, 0], ["Ti", "2a", 0, 0, 0.237], ["As", "4d", 0, 0.2447, 0.623], ["Te", "2b", 0, 0.5, 0.3252], ["Te", "2b", 0, 0.5, 0.9042]], "relaxed_in": "r²SCAN", "starting_structure": "a calculated one from the Open Quantum Materials Database"}, "values": {"plasma_frequency_eV": 1.51, "rms_fermi_velocity_1e5_m_per_s": 4.14, "resistivity_times_mean_free_path_1e-16_ohm_m2": 94.0, "lowest_plasma_frequency_eV": 1.24, "highest_plasma_frequency_eV": 1.82, "resistivity_times_mean_free_path_along_best_axis_1e-16_ohm_m2": 70.0, "resistivity_times_mean_free_path_along_worst_axis_1e-16_ohm_m2": 128}, "ground_state": {"method": "r²SCAN", "program": "dft", "energy_above_hull_meV_per_atom": 33, "magnetic_order": "none"}, "notes_on_the_results": {"notes": ["The plasma frequency is 1.82 eV along a, 1.41 along c and 1.24 along b, with a root mean square of 1.51. On their own k-mesh, these sums have 0.11 states per eV and atom at the Fermi level.", "The resistivity times λ is 70.0 × 10⁻¹⁶ Ω m² along a, 102 along c and 128 along b, with a harmonic mean of 94.0."]}, "run_times": {"this_property": ["r²SCAN single point with band energies (6 atoms, 432 k-points, bands at 103 k-points): 24 s on 4 vCPUs (AMD EPYC).", "r²SCAN single point with band energies, 6 runs (6 atoms, 432 k-points): from 12 s (bands at 258 k-points) to 54 s (bands at 1,805 k-points) on 16 vCPUs (AMD EPYC), summing to 2.3 min.", "BoltzTraP2, band interpolation and Boltzmann transport, 4 runs (6 atoms, 4 bands): from 4 s (103 irreducible k-points) to 21 s (1,805 irreducible k-points) on 4 vCPUs (AMD EPYC), summing to 36 s.", "Together these used 41 vCPU-minutes."]}}